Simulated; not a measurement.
{"formula": "K2LaPaS4", "space_group": "P2/m", "property": "relaxed structure and formation energy", "method": {"name": "r²SCAN+rVV10", "program": "dft", "known_error": "On compounds of Pa to Cm in our tests, with or without rVV10, it missed over 50 measured formation enthalpies by 0.07 to 0.08 eV per atom and 147 volumes by 2.2% on average. Its competing phases and elements may have used any of our builds. Put on one zero, their energies agreed within 0.13 meV per atom in nine of ten, but about one magnetic run in fifty ended in another state."}, "notes": ["A learned potential took the relaxation's first steps, and DFT finished it. No distortion of lower symmetry was looked for, except any that an order of spins or orbitals brings, so the crystal may be unstable against one.", "The values with spin–orbit coupling rest on a further run, with no atom moved and the spins started along c. All the others leave it out. With Pa to Cm we haven't tested the coupling's effect on the formation energy against measurement, and it can differ much between functionals and between programs.", "The hull is built from a list of measured and predicted phases of these elements, in the same method. Most of those were relaxed by a learned potential and then loosely by DFT, which in a few left the potential's cell as it was.", "In our tests the cohesive energies of Th to Cm missed by up to 1 eV per atom.", "The states at the Fermi level are averaged over about 0.1 eV.", "A label such as K1 counts that element's sites, in the structure's order.", "The formation energy is relative to bcc K, double hcp La, tetragonal Pa and orthorhombic S₈.", "Our list of phases has no other structure of this formula, so none was compared.", "Few compounds of Pa have been made, so a missing competing phase is likelier than usual.", "A partly filled 5f shell has several states in r²SCAN, and a calculation can end in one that is up to 0.1 eV per atom above the lowest, with another gap and another ranking of the magnetic orders.", "The moments on protactinium are the spins alone, without the orbital moment, which opposes the spin and is usually as large or larger. The real moments on protactinium, and their order, may be quite different, or they may vanish.", "Protactinium has no stable isotope, so this crystal is radioactive.", "r²SCAN puts the filled 5f levels of protactinium too high and the empty ones too low, which can close a gap.", "r²SCAN+rVV10 can give a metal moments that are too large, or that the real one lacks, and can choose the wrong order."], "values": {"formation_energy_eV_per_atom": -1.95, "energy_above_hull_meV_per_atom": 53, "cohesive_energy_eV_per_atom": 5.1, "band_gap_eV": 0.0, "states_at_fermi_level_per_eV_per_atom": 0.35, "unenhanced_sommerfeld_coefficient_mJ_per_K2_per_mol_of_atoms": 0.82, "density_g_per_cm3": 4.37, "volume_Å3_per_atom": 27.38, "magnetic_order": "antiferromagnetic", "kind_of_order_is_decided_in_this_method": true, "net_moment_μB_per_formula_unit": 0.0, "formation_energy_with_spin_orbit_eV_per_atom": -1.946, "band_gap_with_spin_orbit_eV": 0.0, "states_at_fermi_level_with_spin_orbit_per_eV_per_atom": 0.46, "dimensions_of_bonding": 3, "is_polar": false, "nearest_neighbours_Å": {"Pa–S": 2.81, "La–S": 2.9, "K–S": 3.15}, "neighbours": {"K1": "6 S (4 at 3.23 and 2 at 3.25 Å) [KS₆ octahedron, angles 80 to 100°]", "K2": "6 S at 3.15 Å [KS₆ octahedron, angles 80 to 100°]", "La": "6 S (4 at 2.90 and 2 at 2.92 Å) [LaS₆ octahedron, angles 85 to 95°]", "Pa": "6 S (2 at 2.81 and 4 at 2.82 Å) [PaS₆ octahedron, angles 86 to 94°]", "S1": "1 Pa at 2.81 Å, 2 La at 2.90 Å and 3 K (2 at 3.15 and 1 at 3.25 Å)", "S2": "2 Pa at 2.82 Å, 1 La at 2.92 Å and 3 K (1 at 3.15 and 2 at 3.23 Å)"}, "lowest_mixture_of_other_formulas": [{"formula": "KLaS2", "space_group": "R-3m", "share_of_atoms": 0.5, "formation_energy_eV_per_atom": -2.205, "structure_is_from": "the Materials Project"}, {"formula": "K2PaS3", "space_group": "C2/m", "share_of_atoms": 0.25, "formation_energy_eV_per_atom": -1.804, "structure_is_from": "Alexandria"}, {"formula": "KPa2S3", "space_group": "P6_3/mmc", "share_of_atoms": 0.25, "formation_energy_eV_per_atom": -1.797, "structure_is_by_analogy": true}], "energy_above_that_mixture_meV_per_atom": 53}, "structure": {"cell": {"a": 7.234, "b": 4.14, "c": 7.696, "beta": 108.12}, "sites": [["K", "1a", 0, 0, 0], ["K", "1e", 0.5, 0.5, 0], ["La", "1f", 0, 0.5, 0.5], ["Pa", "1g", 0.5, 0, 0.5], ["S", "2m", 0.2492, 0, 0.7144], ["S", "2n", 0.2727, 0.5, 0.2896]], "relaxed_in": "r²SCAN+rVV10", "before_relaxation": {"source": "a calculated one from the Alexandria database", "space_group": "P2/m", "cell": {"a": 7.246, "b": 4.131, "c": 7.804, "beta": 107.7}, "sites": [["K", "1a", 0, 0, 0], ["K", "1e", 0.5, 0.5, 0], ["La", "1f", 0, 0.5, 0.5], ["Pa", "1g", 0.5, 0, 0.5], ["S", "2m", 0.2517, 0, 0.7103], ["S", "2n", 0.2763, 0.5, 0.2938]]}}, "notes_on_the_results": {"notes": ["Through its 6 S, La shares edges with 2 La and 4 Pa. Through its 6 S, Pa shares edges with 4 La and 2 Pa. That count leaves out K."]}, "run_times": {"relaxation_and_ground_state": ["The learned potential PET-MAD, first guess at the structure, which DFT may not use (8 atoms): 9 s on 4 vCPUs (AMD EPYC).", "r²SCAN+rVV10 single point, 2 runs (8 atoms): 15 s (200 k-points, light settings) and 19 s (48 k-points, spin-polarised) on 4 vCPUs (Intel Xeon).", "r²SCAN+rVV10 single point, 17 runs (spin-polarised): from 10 s (8 atoms, 240 k-points, light settings) to 59 s (32 atoms, 63 k-points, light settings) on 16 vCPUs (Intel Xeon), summing to 6.2 min.", "r²SCAN+rVV10 relaxation (8 atoms, 168 k-points, spin-polarised, 6 steps): 25 s on 16 vCPUs (Intel Xeon).", "r²SCAN+rVV10 single point with band energies (16 atoms, 224 k-points, bands at 166 k-points, spin-polarised): 49 s on 16 vCPUs (Intel Xeon).", "r²SCAN+rVV10 single point with density of states (16 atoms, 40 k-points, 320-point k-mesh for the density of states, spin-polarised): 39 s on 16 vCPUs (Intel Xeon).", "r²SCAN+rVV10+SOC single point with density of states (16 atoms, 40 k-points, 320-point k-mesh for the density of states): 2.5 min on 16 vCPUs (Intel Xeon).", "Together these used 2.9 vCPU-hours."]}}